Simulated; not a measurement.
{"formula": "Sr4Pd4Si", "space_group": "P4_2/n", "property": "plasma frequency and Fermi velocity", "method": {"name": "r²SCAN", "program": "The DFT code and BoltzTraP2 26.3.1", "known_error": "In our tests on 28 metals, its plasma frequencies missed the measured ones by 13% in the median and were mostly too high, most of all in the magnets Fe and FeSn, at 1.7 and 2.6 times the measured."}, "notes": ["BoltzTraP2 interpolated the bands from 465 irreducible k-points. The sums over the Fermi surface are at 300 K, without spin–orbit coupling. The plasma frequency is Drude's, unscreened. All electrons are taken to have one mean free path λ, which isn't calculated. Correlations that make electrons heavier are left out."], "values": {"plasma_frequency_eV": 2.47, "rms_fermi_velocity_1e5_m_per_s": 3.71, "resistivity_times_mean_free_path_1e-16_ohm_m2": 31.6, "lowest_plasma_frequency_eV": 2.44, "highest_plasma_frequency_eV": 2.49, "resistivity_times_mean_free_path_along_best_axis_1e-16_ohm_m2": 31.2, "resistivity_times_mean_free_path_along_worst_axis_1e-16_ohm_m2": 32.4}, "structure": {"origin_choice": 2, "cell": {"a": 8.87, "c": 6.111}, "sites": [["Sr", "8g", 0.0314, 0.6872, 0.1093], ["Pd", "8g", 0.0369, 0.366, 0.3972], ["Si", "2a", 0.25, 0.25, 0.25]], "relaxed_in": "r²SCAN", "starting_structure": "a calculated one from the Alexandria database"}, "ground_state": {"method": "r²SCAN", "program": "dft", "energy_above_hull_meV_per_atom": 73, "magnetic_order": "none"}, "notes_on_the_results": {"notes": ["The plasma frequency is 2.49 eV in the ab plane and 2.44 along c, with a root mean square of 2.47. On their own k-mesh, these sums have 0.45 states per eV and atom at the Fermi level.", "The resistivity times λ is 31.2 × 10⁻¹⁶ Ω m² in the ab plane and 32.4 along c, with a harmonic mean of 31.6."]}, "run_times": {"this_property": ["r²SCAN single point with band energies, 7 runs (18 atoms, 128 k-points): from 23 s (bands at 30 k-points) to 1.7 min (bands at 320 k-points) on 16 vCPUs (Intel Xeon), summing to 6.4 min.", "BoltzTraP2, band interpolation and Boltzmann transport, 4 runs (18 atoms): from 2 s (8 bands, 188 irreducible k-points) to 3 s (8 bands, 465 irreducible k-points) on 4 vCPUs (AMD EPYC), summing to 11 s.", "Together these used 1.7 vCPU-hours."]}}